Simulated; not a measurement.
{"formula": "SrCo3Ge2", "space_group": "P6_3/mmc", "property": "magnetocrystalline anisotropy and orbital moments", "method": {"name": "r²SCAN with spin–orbit coupling, in the projected form, by second variation, summed by tetrahedra", "program": "dft", "known_error": "On 20 ferromagnetic metals in our tests, given their measured structures and orders, it had the measured easy direction for 16 and the anisotropy constant within a factor of two for 10, but another order can reverse its sign. r²SCAN has no unique form for spins that can tilt. On 60 random magnets with small cells, in the DFT code but with smearing, older PAW data and coarser k-meshes, the spin–orbit part in its multicollinear form, which we trust less, differed from the projected form's by a median of 21%, and had the other sign for 6. In the projected form, second variation came within 10% of self-consistent runs for 56 of the 58 of those that had both."}, "notes": ["The anisotropy is for 0 K, and includes the dipolar energy. We haven't tested the orbital moments against measurements.", "The remaining notes are on the crystal's structure and ground state.", "r²SCAN puts the magnetic metals Cr, Fe and Co too low in energy beside many of their compounds, so one that has been made can seem unstable, most of all where that element is among its competing phases.", "r²SCAN can give a metal moments that are too large, or that the real one lacks, and can choose the wrong order."], "values": {"anisotropy_constant_MJ_per_m3": -0.81, "anisotropy_energy_meV_per_magnetic_atom": -0.17, "easy_plane_at_right_angles_to": "c", "direction_is_clear_of_the_k_point_error": true, "orbital_moments_μB": {"spins along c": {"Co1": 0.072, "Co2": 0.059}, "spins along a": {"Co1": 0.08, "Co2": 0.058}}}, "structure": {"cell": {"a": 4.017, "c": 14.609}, "sites": [["Sr", "2b", 0, 0, 0.25], ["Co", "2a", 0, 0, 0], ["Co", "4f", "1/3", "2/3", 0.056], ["Ge", "4f", "1/3", "2/3", 0.605]], "relaxed_in": "r²SCAN", "starting_structure": "a calculated one from the Alexandria database"}, "ground_state": {"method": "r²SCAN", "program": "dft", "energy_above_hull_meV_per_atom": 42, "magnetic_order": "antiferromagnetic"}, "notes_on_the_results": {"notes": ["In the calculated order, spins are parallel out to 4.92 Å, and opposed in all of the Co2–Co2 pairs at 5.67 Å and in none of the Co1–Co2 pairs at 6.19 Å. An element's sites are numbered as they come in the structure. The real crystal's pattern can be another.", "Spin–orbit coupling is added to the collinear state by second variation. In r²SCAN the spin moments within atomic spheres are Co1 ±2.11, Co2 ±1.35 μB.", "The spins lie in the plane at right angles to c. Along c they cost 0.172 meV per magnetic atom more, so K = −0.81 MJ/m³, to within about 0.02 from the k-points and how they are summed.", "In meV per magnetic atom, the energy along a less that along c is made of −0.109 from spin–orbit coupling in second variation with smearing, −0.008 from removing the smearing and −0.055 from the dipolar fields between the atoms (without a sample's shape). Half the change in each element's spin–orbit energy is Sr −0.006, Co −0.126, Ge +0.028. That splits what two elements cause together equally between them, and would add up to the first part if second order were exact.", "Orbital moments are means over a site's atoms, projected on orthogonalised (Löwdin) atomic orbitals, in second variation, and positive where parallel to the atom's spin.", "The dipolar part is summed over the spin density of the run without spin–orbit coupling. It leaves out each atom's field on itself, taking an atom to be all the points that lie nearest to it. With touching spheres as the atoms, it would be −0.056 meV per magnetic atom, in place of −0.055.", "In its projected form, r²SCAN sees the spin density only along the direction that is being tested, so a tilt of the spins away from that direction has no exchange field.", "The finest k-mesh has 1,944 points. The directions' energies are summed on it by tetrahedra, which have no smearing but converge more slowly with the k-mesh. The density, the spin and orbital moments and the elements' shares have a Gaussian smearing of 0.1 eV. The PAW data and the cutoff, of 561 eV, are the defaults of the DFT code."]}, "run_times": {"this_property": ["r²SCAN single point (12 atoms, 243 k-points, spin-polarised): 60 s on 4 vCPUs (Intel Xeon).", "NumPy and SciPy, dipolar sum over the spin density: 14 s on 4 vCPUs (Intel Xeon).", "r²SCAN single point with force-theorem magnetic anisotropy, continued from the converged state (12 atoms, 243 k-points, 1,944-point k-mesh for the non-self-consistent bands, spin-polarised): 9.9 min on 4 vCPUs (Intel Xeon).", "Together these used 45 vCPU-minutes."]}}